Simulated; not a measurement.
{"formula": "Mn2Ni9As", "space_group": "P4/mmm", "property": "Bader charges", "method": {"name": "r²SCAN, with Bader's analysis of the density", "program": "our DFT code", "known_error": "In our tests on over 100 crystals, our DFT code's and VASP's mean charges of an element differed by 0.01 e in the median, and by about 0.3 e at most, in perchlorates, where our DFT code's match a calculation with all the electrons."}, "notes": ["Sites are numbered by element in the order of the structure's list, and are given only where an element's atoms differ by 0.05 e or more.", "A Bader charge is not an oxidation state: in a salt it's usually smaller, and in an alloy it also counts how the atoms share the space.", "Our own script averages the atoms' charges, and gives any maximum of the density on a bond between two like atoms of a non-metal or metalloid to those atoms.", "Electrons between the atoms, as in an electride, count as an atom's unless the density has a maximum there.", "The remaining notes are on the crystal's structure and ground state.", "r²SCAN can give a metal moments that are too large, or that the real one lacks, and can choose the wrong order."], "structure": {"cell": {"a": 3.554, "c": 10.647}, "sites": [["Mn", "2g", 0, 0, 0.3354], ["Ni", "1c", 0.5, 0.5, 0], ["Ni", "2e", 0, 0.5, 0.5], ["Ni", "2h", 0.5, 0.5, 0.3322], ["Ni", "4i", 0, 0.5, 0.1666], ["As", "1a", 0, 0, 0]], "relaxed_in": "r²SCAN", "starting_structure": "a calculated one from the Alexandria database"}, "values": {"mean_charges_e": {"Mn": 0.69, "Ni": -0.13, "As": -0.22}, "charges_of_unlike_sites_e": {"Ni1": 0.04, "Ni2": -0.23, "Ni3": -0.2, "Ni4": -0.08}, "mean_basin_volumes_Å3": {"Mn": 10.1, "Ni": 11.1, "As": 14.1}}, "ground_state": {"method": "r²SCAN", "program": "our DFT code", "energy_above_hull_meV_per_atom": 14, "magnetic_order": "ferromagnetic"}, "run_times": {"this_property": ["Our DFT code, r²SCAN single point with Bader charges (12 atoms, 726 k-points, spin-polarised): 46 s on 16 vCPUs (AMD EPYC)."]}}